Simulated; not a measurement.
{"formula": "SrZr4(PO4)6", "space_group": "R-3", "property": "infrared spectrum", "method": {"name": "r²SCAN, from the harmonic vibrations at Γ and the Born charges", "program": "dft", "known_error": "In our tests of r²SCAN on 200 measured infrared and Raman lines of 41 crystals, half of the frequencies were within 1.6% and nine in ten within 7%, soft ones worst, but no intensity was compared with a measurement."}, "notes": ["By symmetry, the optical modes are 17Ag + 17Eg, seen in Raman spectra alone; and 17Au + 17Eu, seen in infrared spectra alone.", "Only a few kinds of bond are examined in naming a mode's motion, so it may also stretch others.", "The lines are at their harmonic, transverse frequencies. Stability away from Γ wasn't calculated. Intensities are areas, averaged over directions and for a mole of the formula as it's written. A relative one has the largest as 100, and is null where symmetry forbids the line. Brackets give the direction of the field that is absorbed. Only the main shares of the kinetic energy are given.", "The remaining notes are on the crystal's structure and ground state.", "The gap in r²SCAN is typically 20 to 30% too narrow, by our tests."], "values": {"infrared_active_lines": 34, "strongest_line_cm-1": 981, "its_intensity_km_per_mol": 10276, "total_intensity_km_per_mol": 41566, "highest_polar_longitudinal_frequency_cm-1": 1232, "lines": [{"frequency_cm-1": 44, "symmetry": "Eu (⊥ c)", "relative_intensity": 1, "raman_active": false, "kinetic_energy": "Sr 67%, O 27%"}, {"frequency_cm-1": 69, "symmetry": "Eg", "relative_intensity": null, "raman_active": true, "kinetic_energy": "O 87%", "motion": "turns PO₄ groups"}, {"frequency_cm-1": 103, "symmetry": "Eu (⊥ c)", "relative_intensity": 0, "raman_active": false, "kinetic_energy": "O 67%, Sr 19%"}, {"frequency_cm-1": 108, "symmetry": "Ag", "relative_intensity": null, "raman_active": true, "kinetic_energy": "O 62%, Zr 36%", "motion": "turns PO₄ groups"}, {"frequency_cm-1": 118, "symmetry": "Au (∥ c)", "relative_intensity": 0, "raman_active": false, "kinetic_energy": "O 66%", "motion": "turns PO₄ groups"}, {"frequency_cm-1": 120, "symmetry": "Eg", "relative_intensity": null, "raman_active": true, "kinetic_energy": "Zr 51%, O 35%"}, {"frequency_cm-1": 127, "symmetry": "Eg", "relative_intensity": null, "raman_active": true, "kinetic_energy": "O 77%"}, {"frequency_cm-1": 132, "symmetry": "Ag", "relative_intensity": null, "raman_active": true, "kinetic_energy": "O 66%, Zr 17%, P 16%"}, {"frequency_cm-1": 151, "symmetry": "Eu (⊥ c)", "relative_intensity": 1, "raman_active": false, "kinetic_energy": "Zr 42%, O 41%"}, {"frequency_cm-1": 152, "symmetry": "Au (∥ c)", "relative_intensity": 1, "raman_active": false, "kinetic_energy": "O 69%, P 25%", "motion": "shifts PO₄ groups"}, {"frequency_cm-1": 154, "symmetry": "Ag", "relative_intensity": null, "raman_active": true, "kinetic_energy": "O 72%"}, {"frequency_cm-1": 159, "symmetry": "Au (∥ c)", "relative_intensity": 0, "raman_active": false, "kinetic_energy": "Sr 48%, O 47%"}, {"frequency_cm-1": 161, "symmetry": "Ag", "relative_intensity": null, "raman_active": true, "kinetic_energy": "O 59%, Zr 23%, P 18%"}, {"frequency_cm-1": 164, "symmetry": "Eg", "relative_intensity": null, "raman_active": true, "kinetic_energy": "O 55%, Zr 31%"}, {"frequency_cm-1": 186, "symmetry": "Au (∥ c)", "relative_intensity": 1, "raman_active": false, "kinetic_energy": "O 81%", "motion": "turns PO₄ groups"}, {"frequency_cm-1": 197, "symmetry": "Eu (⊥ c)", "relative_intensity": 4, "raman_active": false, "kinetic_energy": "O 81%", "motion": "turns PO₄ groups"}, {"frequency_cm-1": 197, "symmetry": "Eg", "relative_intensity": null, "raman_active": true, "kinetic_energy": "O 84%"}, {"frequency_cm-1": 216, "symmetry": "Ag", "relative_intensity": null, "raman_active": true, "kinetic_energy": "O 85%"}, {"frequency_cm-1": 226, "symmetry": "Eu (⊥ c)", "relative_intensity": 2, "raman_active": false, "kinetic_energy": "O 84%", "motion": "turns PO₄ groups"}, {"frequency_cm-1": 230, "symmetry": "Au (∥ c)", "relative_intensity": 2, "raman_active": false, "kinetic_energy": "O 73%, Zr 19%", "motion": "turns PO₄ groups"}, {"frequency_cm-1": 231, "symmetry": "Ag", "relative_intensity": null, "raman_active": true, "kinetic_energy": "Zr 58%, O 40%"}, {"frequency_cm-1": 250, "symmetry": "Eu (⊥ c)", "relative_intensity": 4, "raman_active": false, "kinetic_energy": "O 59%, Zr 37%"}, {"frequency_cm-1": 267, "symmetry": "Eg", "relative_intensity": null, "raman_active": true, "kinetic_energy": "O 82%"}, {"frequency_cm-1": 274, "symmetry": "Eu (⊥ c)", "relative_intensity": 17, "raman_active": false, "kinetic_energy": "O 71%, Zr 18%"}, {"frequency_cm-1": 275, "symmetry": "Au (∥ c)", "relative_intensity": 0, "raman_active": false, "kinetic_energy": "O 50%, Zr 39%"}, {"frequency_cm-1": 285, "symmetry": "Ag", "relative_intensity": null, "raman_active": true, "kinetic_energy": "O 62%, Zr 33%"}, {"frequency_cm-1": 286, "symmetry": "Eg", "relative_intensity": null, "raman_active": true, "kinetic_energy": "Zr 52%, O 43%"}, {"frequency_cm-1": 292, "symmetry": "Au (∥ c)", "relative_intensity": 11, "raman_active": false, "kinetic_energy": "O 58%, Zr 32%"}, {"frequency_cm-1": 314, "symmetry": "Eu (⊥ c)", "relative_intensity": 37, "raman_active": false, "kinetic_energy": "O 69%, Zr 24%"}, {"frequency_cm-1": 319, "symmetry": "Au (∥ c)", "relative_intensity": 23, "raman_active": false, "kinetic_energy": "O 63%, Zr 30%"}, {"frequency_cm-1": 323, "symmetry": "Eg", "relative_intensity": null, "raman_active": true, "kinetic_energy": "O 72%, Zr 21%"}, {"frequency_cm-1": 368, "symmetry": "Ag", "relative_intensity": null, "raman_active": true, "kinetic_energy": "O 81%, P 18%", "motion": "shifts PO₄ groups"}, {"frequency_cm-1": 375, "symmetry": "Eu (⊥ c)", "relative_intensity": 1, "raman_active": false, "kinetic_energy": "O 98%", "motion": "bends PO₄ groups"}, {"frequency_cm-1": 403, "symmetry": "Eg", "relative_intensity": null, "raman_active": true, "kinetic_energy": "O 94%", "motion": "bends PO₄ groups"}, {"frequency_cm-1": 413, "symmetry": "Ag", "relative_intensity": null, "raman_active": true, "kinetic_energy": "O 97%", "motion": "bends PO₄ groups"}, {"frequency_cm-1": 418, "symmetry": "Eu (⊥ c)", "relative_intensity": 0, "raman_active": false, "kinetic_energy": "O 98%", "motion": "bends PO₄ groups"}, {"frequency_cm-1": 419, "symmetry": "Au (∥ c)", "relative_intensity": 0, "raman_active": false, "kinetic_energy": "O 94%", "motion": "bends PO₄ groups"}, {"frequency_cm-1": 434, "symmetry": "Eg", "relative_intensity": null, "raman_active": true, "kinetic_energy": "O 97%", "motion": "bends PO₄ groups"}, {"frequency_cm-1": 436, "symmetry": "Ag", "relative_intensity": null, "raman_active": true, "kinetic_energy": "O 97%", "motion": "bends PO₄ groups"}, {"frequency_cm-1": 438, "symmetry": "Au (∥ c)", "relative_intensity": 0, "raman_active": false, "kinetic_energy": "O 88%", "motion": "bends PO₄ groups"}, {"frequency_cm-1": 544, "symmetry": "Eu (⊥ c)", "relative_intensity": 4, "raman_active": false, "kinetic_energy": "O 62%, P 36%", "motion": "bends PO₄ groups"}, {"frequency_cm-1": 544, "symmetry": "Eg", "relative_intensity": null, "raman_active": true, "kinetic_energy": "O 62%, P 38%", "motion": "bends PO₄ groups"}, {"frequency_cm-1": 563, "symmetry": "Au (∥ c)", "relative_intensity": 0, "raman_active": false, "kinetic_energy": "O 65%, P 32%", "motion": "bends PO₄ groups"}, {"frequency_cm-1": 567, "symmetry": "Ag", "relative_intensity": null, "raman_active": true, "kinetic_energy": "O 64%, P 36%", "motion": "bends PO₄ groups"}, {"frequency_cm-1": 577, "symmetry": "Eu (⊥ c)", "relative_intensity": 1, "raman_active": false, "kinetic_energy": "O 56%, P 39%", "motion": "bends PO₄ groups"}, {"frequency_cm-1": 577, "symmetry": "Au (∥ c)", "relative_intensity": 0, "raman_active": false, "kinetic_energy": "O 55%, P 43%", "motion": "bends PO₄ groups"}, {"frequency_cm-1": 585, "symmetry": "Ag", "relative_intensity": null, "raman_active": true, "kinetic_energy": "O 61%, P 32%", "motion": "bends PO₄ groups"}, {"frequency_cm-1": 598, "symmetry": "Eg", "relative_intensity": null, "raman_active": true, "kinetic_energy": "O 64%, P 30%", "motion": "bends PO₄ groups"}, {"frequency_cm-1": 629, "symmetry": "Au (∥ c)", "relative_intensity": 5, "raman_active": false, "kinetic_energy": "O 61%, P 39%", "motion": "bends PO₄ groups"}, {"frequency_cm-1": 632, "symmetry": "Eg", "relative_intensity": null, "raman_active": true, "kinetic_energy": "O 65%, P 32%", "motion": "bends PO₄ groups"}, {"frequency_cm-1": 644, "symmetry": "Eu (⊥ c)", "relative_intensity": 0, "raman_active": false, "kinetic_energy": "O 69%, P 27%", "motion": "bends PO₄ groups"}, {"frequency_cm-1": 659, "symmetry": "Ag", "relative_intensity": null, "raman_active": true, "kinetic_energy": "O 70%, P 24%", "motion": "bends PO₄ groups"}, {"frequency_cm-1": 981, "symmetry": "Eu (⊥ c)", "relative_intensity": 100, "raman_active": false, "kinetic_energy": "O 62%, P 38%", "motion": "stretches P–O antisymmetrically"}, {"frequency_cm-1": 991, "symmetry": "Eg", "relative_intensity": null, "raman_active": true, "kinetic_energy": "O 65%, P 35%", "motion": "stretches P–O antisymmetrically"}, {"frequency_cm-1": 1017, "symmetry": "Au (∥ c)", "relative_intensity": 69, "raman_active": false, "kinetic_energy": "O 62%, P 38%", "motion": "stretches P–O antisymmetrically"}, {"frequency_cm-1": 1019, "symmetry": "Eu (⊥ c)", "relative_intensity": 31, "raman_active": false, "kinetic_energy": "O 64%, P 36%", "motion": "stretches P–O antisymmetrically"}, {"frequency_cm-1": 1022, "symmetry": "Ag", "relative_intensity": null, "raman_active": true, "kinetic_energy": "O 61%, P 39%", "motion": "stretches P–O antisymmetrically"}, {"frequency_cm-1": 1022, "symmetry": "Eg", "relative_intensity": null, "raman_active": true, "kinetic_energy": "O 64%, P 36%", "motion": "stretches P–O antisymmetrically"}, {"frequency_cm-1": 1036, "symmetry": "Eg", "relative_intensity": null, "raman_active": true, "kinetic_energy": "O 67%, P 33%", "motion": "stretches P–O antisymmetrically"}, {"frequency_cm-1": 1038, "symmetry": "Ag", "relative_intensity": null, "raman_active": true, "kinetic_energy": "O 63%, P 36%", "motion": "stretches P–O antisymmetrically"}, {"frequency_cm-1": 1039, "symmetry": "Eu (⊥ c)", "relative_intensity": 54, "raman_active": false, "kinetic_energy": "O 73%, P 27%", "motion": "stretches P–O"}, {"frequency_cm-1": 1048, "symmetry": "Au (∥ c)", "relative_intensity": 5, "raman_active": false, "kinetic_energy": "O 96%", "motion": "stretches P–O symmetrically"}, {"frequency_cm-1": 1059, "symmetry": "Eg", "relative_intensity": null, "raman_active": true, "kinetic_energy": "O 87%", "motion": "stretches P–O"}, {"frequency_cm-1": 1060, "symmetry": "Eu (⊥ c)", "relative_intensity": 13, "raman_active": false, "kinetic_energy": "O 84%, P 16%", "motion": "stretches P–O"}, {"frequency_cm-1": 1078, "symmetry": "Ag", "relative_intensity": null, "raman_active": true, "kinetic_energy": "O 94%", "motion": "stretches P–O"}, {"frequency_cm-1": 1180, "symmetry": "Au (∥ c)", "relative_intensity": 12, "raman_active": false, "kinetic_energy": "O 69%, P 31%", "motion": "stretches P–O antisymmetrically"}, {"frequency_cm-1": 1212, "symmetry": "Ag", "relative_intensity": null, "raman_active": true, "kinetic_energy": "O 65%, P 35%", "motion": "stretches P–O antisymmetrically"}, {"frequency_cm-1": 1214, "symmetry": "Au (∥ c)", "relative_intensity": 0, "raman_active": false, "kinetic_energy": "O 66%, P 34%", "motion": "stretches P–O antisymmetrically"}]}, "structure": {"cell": {"a": 8.738, "c": 23.458}, "sites": [["Sr", "3a", 0, 0, 0], ["Zr", "6c", 0, 0, 0.1496], ["Zr", "6c", 0, 0, 0.3559], ["P", "18f", 0.0083, 0.2907, 0.7476], ["O", "18f", 0.0025, 0.1822, 0.0881], ["O", "18f", 0.0035, 0.8086, 0.1972], ["O", "18f", 0.0568, 0.2201, 0.4029], ["O", "18f", 0.0652, 0.2187, 0.6975]], "relaxed_in": "r²SCAN", "starting_structure": "a calculated one from the Materials Project"}, "ground_state": {"method": "r²SCAN", "program": "dft", "energy_above_hull_meV_per_atom": 0, "magnetic_order": "none"}, "notes_on_the_results": {"notes": ["The Born charges, as means over directions and each element's atoms, are 2.60 for Sr, 5.50 for Zr, 4.28 for P and −2.09 for O. A line's dipole needn't follow from the mean Born charges, since their principal values run from −4.29 to −1.00 for O."]}, "run_times": {"this_property": ["r²SCAN DFPT Γ-point phonons, permittivity and Born charges with their ground state (35 atoms, 25 k-points, further k-points of its own for the field's response): 83 s on 16 vCPUs (AMD EPYC)."]}}